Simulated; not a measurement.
{"formula": "Ti2VTe6", "space_group": "C2/m", "property": "Bader charges", "method": {"name": "r²SCAN+rVV10, with Bader's analysis of the density", "program": "our DFT code", "known_error": "In our tests on over 100 crystals, our DFT code's and VASP's mean charges of an element differed by 0.01 e in the median, and by about 0.3 e at most, in perchlorates, where our DFT code's match a calculation with all the electrons."}, "notes": ["Sites are numbered by element in the order of the structure's list, and are given only where an element's atoms differ by 0.05 e or more.", "A Bader charge is not an oxidation state: in a salt it's usually smaller, and in an alloy it also counts how the atoms share the space.", "Our own script averages the atoms' charges, and gives any maximum of the density on a bond between two like atoms of a non-metal or metalloid to those atoms.", "Electrons between the atoms, as in an electride, count as an atom's unless the density has a maximum there.", "The values leave out spin–orbit coupling.", "The remaining notes are on the crystal's structure and ground state.", "r²SCAN+rVV10 can give a metal moments that are too large, or that the real one lacks, and can choose the wrong order."], "structure": {"cell": {"a": 14.69, "b": 3.738, "c": 9.301, "beta": 109}, "sites": [["Ti", "4i", 0.3369, 0, 0.6724], ["V", "2a", 0, 0, 0], ["Te", "4i", 0.023, 0, 0.307], ["Te", "4i", 0.3066, 0, 0.36], ["Te", "4i", 0.3594, 0, 0.9759]], "relaxed_in": "r²SCAN+rVV10", "starting_structure": "a calculated one from the Alexandria database"}, "values": {"mean_charges_e": {"Ti": 1.47, "V": 1.15, "Te": -0.68}, "charges_of_unlike_sites_e": {"Te1": -0.69, "Te2": -0.7, "Te3": -0.65}, "mean_basin_volumes_Å3": {"Ti": 10.8, "V": 11.8, "Te": 34.7}}, "ground_state": {"method": "r²SCAN+rVV10", "program": "our DFT code", "energy_above_hull_meV_per_atom": 28, "magnetic_order": "antiferromagnetic"}, "run_times": {"this_property": ["Our DFT code, r²SCAN+rVV10 single point with Bader charges (18 atoms, 216 k-points, spin-polarised): 87 s on 16 vCPUs (AMD EPYC)."]}}